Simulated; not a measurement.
{"formula": "SrSn2F6", "space_group": "C2/c", "property": "lattice thermal conductivity", "of": {"temperature_K": 300}, "method": {"name": "harmonic phonons by finite displacements in r²SCAN", "program": "Our DFT code for the forces and phonopy 4.13 for the interpolation, with our own scripts for the force constants and sums", "known_error": "In our tests of r²SCAN, 11 of 136 crystals with a measured structure had an imaginary mode, and in 7 crystals whose lowest mode was at 20i to 73i cm⁻¹, VASP's lay within 9 cm⁻¹ of it."}, "notes": ["Wavevectors q are in the reciprocal axes of the conventional cell.", "The values leave out spin–orbit coupling.", "The remaining notes are on the crystal's structure and ground state.", "The gap of a halide in r²SCAN is typically 25 to 35% too narrow, by our tests."], "caution": "Some of these results are doubtful; see the notes after them.", "structure": {"cell": {"a": 11.547, "b": 7.908, "c": 7.944, "beta": 124}, "sites": [["Sr", "4e", 0, 0.1356, 0.25], ["Sn", "8f", 0.1671, 0.4114, 0.7657], ["F", "8f", 0.0831, 0.3567, 0.1267], ["F", "8f", 0.1326, 0.0115, 0.5976], ["F", "8f", 0.2048, 0.3942, 0.5327]], "relaxed_in": "r²SCAN", "starting_structure": "a calculated one from the Alexandria database"}, "values": {"conductivity_W_per_m_K": null}, "ground_state": {"method": "r²SCAN", "program": "our DFT code", "energy_above_hull_meV_per_atom": 18, "magnetic_order": "none"}, "notes_on_the_results": {"notes": ["No conductivity was calculated, since the Boltzmann equation needs every phonon to be real.", "There are imaginary modes at 3 of the 6 wavevectors that were calculated. The lowest calculated mode is 52i cm⁻¹ at the zone-boundary point q = (1, 0, 0). It has 57% of its kinetic energy on F and 41% on Sr. F moves furthest. So the crystal would distort at 0 K, unless zero-point motion prevents it. Heat can make such a structure stable, which harmonic phonons can't show.", "The remaining notes are on the crystal's structure and ground state.", "The crystal lies 18 meV per atom above another structure of this formula, one built by analogy in space group P-1."]}, "run_times": {"this_property": ["Our DFT code, r²SCAN single point, 29 runs (18 atoms, 32 k-points): 15 to 29 s each on 4 vCPUs (AMD EPYC), summing to 10 min.", "Our DFT code, r²SCAN single point, 96 runs (36 atoms, 16 k-points): 10 to 26 s each on 16 vCPUs (AMD EPYC), summing to 23 min.", "Our DFT code, r²SCAN DFPT permittivity and Born charges with their ground state (18 atoms, 36 k-points, further k-points of its own for the field's response): 14 s on 16 vCPUs (AMD EPYC).", "phonopy, phonon spectrum and thermal properties from given force constants (18 atoms): 8 s on 4 vCPUs (AMD EPYC).", "phonopy, phonon density of states from given force constants (18 atoms): 4 s on 4 vCPUs (AMD EPYC).", "Together these used 7.0 vCPU-hours."]}}